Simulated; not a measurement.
{"formula": "NaLiFeI5", "space_group": "C2/c", "property": "orbital make-up of the electronic states", "method": {"name": "r²SCAN+U+rVV10 (U = 2.5 eV on Fe), with Löwdin's projections of the states", "program": "our DFT code", "known_error": "In our tests on eleven compounds of Cr to Ni, VASP's U, which acts on other orbitals than our DFT code's, gave the d states 1 to 9 points more of the valence edge, in one made the lowest empty state another band's, and moved the d states' centre up by up to 0.4 eV and the anion's p down by up to 0.6 in the five where those were compared, while another choice of orbitals often changes a share by 10 to 60% of itself."}, "notes": ["Our DFT code projects the states on free atoms' orbitals, made orthogonal by Löwdin's method, and our own script averages over energy, so counts and shares are approximate.", "A shell's centre is the mean energy of the middle 80% of its filled states, over all its element's atoms, and its marks are the means around their 10% and 90% points. Its count includes its share of the bonds, so a formally empty shell has one too.", "Energies are from the valence-band top, and states are counted down to −12 eV, or −17 for I 5p. A shell may have gaps between its marks, so its centre is a mean and needn't be a level. Weight in a distant band can pull a mark far out, and the centre too.", "The U lowers the filled states of the shell that it acts on and raises the empty ones, so these figures depend on its size.", "The shares of the highest filled and the lowest empty state are means over any states that are degenerate with them. Those within 0.3 eV can differ, since a flatter band nearby can outweigh that state.", "The rest of the states lies in shells that aren't named, such as most elements' outer s, or in no orbital, as between the atoms. Most metals' empty p shells aren't projected on, so their neighbours' counts and shares take in part of that weight.", "These states are calculated without spin–orbit coupling, which would split I 5p.", "The remaining notes are on the crystal's structure and ground state.", "In our tests on five chlorides and bromides, the gap in r²SCAN with a U was up to 1.5 eV too narrow.", "r²SCAN+U+rVV10 can choose the wrong magnetic order, or give one to a crystal that really has none."], "values": {"filled_shells": {"Fe 3d": {"electrons_per_atom": 6.1, "centre_eV": -5.78, "lower_mark_eV": -6.5, "upper_mark_eV": -1.7}, "I 5p": {"electrons_per_atom": 5.5, "centre_eV": -1.72, "lower_mark_eV": -3.2, "upper_mark_eV": -0.5}}, "shares_within_0.3_eV_of_the_valence_band_top_percent": {"I 5p": 96, "Fe 3d": 2, "the rest": 2}, "shares_within_0.3_eV_of_the_conduction_band_bottom_percent": {"Fe 3d": 66, "I 5p": 31, "the rest": 4}, "shares_of_the_highest_filled_state_percent": {"I 5p": 98, "Fe 3d": 1, "the rest": 1}, "shares_of_the_lowest_empty_state_percent": {"Fe 3d": 66, "I 5p": 30, "the rest": 4}}, "structure": {"cell": {"a": 10.221, "b": 12.325, "c": 10.092, "beta": 112.29}, "sites": [["Na", "4e", 0, 0.3336, 0.25], ["Li", "4a", 0, 0, 0], ["Fe", "4e", 0, 0.6644, 0.25], ["I", "4e", 0, 0.0848, 0.25], ["I", "8f", 0.1351, 0.2192, 0.6352], ["I", "8f", 0.1736, 0.4561, 0.9463]], "relaxed_in": "r²SCAN+U+rVV10 (U = 2.5 eV on Fe)", "starting_structure": "a calculated one from the Alexandria database"}, "ground_state": {"method": "r²SCAN+U+rVV10", "program": "our DFT code", "energy_above_hull_meV_per_atom": 96, "magnetic_order": "antiferromagnetic"}, "run_times": {"this_property": ["Our DFT code, r²SCAN+U+rVV10 single point with density of states (32 atoms, 3×3×3 k-mesh, 180-point k-mesh for the density of states, spin-polarised): 7.7 min on 16 vCPUs (Intel Xeon)."]}}